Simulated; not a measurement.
{"formula": "Zr6NiSb2", "space_group": "P-62m", "property": "Bader charges", "method": {"name": "r²SCAN, with Bader's analysis of the density", "program": "our DFT code", "known_error": "In our tests on over 100 crystals, our DFT code's and VASP's mean charges of an element differed by 0.01 e in the median, and by about 0.3 e at most, in perchlorates, where our DFT code's match a calculation with all the electrons."}, "notes": ["Sites are numbered by element in the order of the structure's list, and are given only where an element's atoms differ by 0.05 e or more.", "A Bader charge is not an oxidation state: in a salt it's usually smaller, and in an alloy it also counts how the atoms share the space.", "Our own script averages the atoms' charges, and gives any maximum of the density on a bond between two like atoms of a non-metal or metalloid to those atoms.", "Electrons between the atoms, as in an electride, count as an atom's unless the density has a maximum there.", "The values leave out spin–orbit coupling."], "structure": {"cell": {"a": 7.768, "c": 3.679}, "sites": [["Zr", "3f", 0.4032, 0, 0], ["Zr", "3g", 0.7603, 0, 0.5], ["Ni", "1a", 0, 0, 0], ["Sb", "2d", "1/3", "2/3", 0.5]], "relaxed_in": "r²SCAN", "starting_structure": "a calculated one from the Materials Project"}, "values": {"mean_charges_e": {"Zr": 0.98, "Ni": -2.17, "Sb": -1.85}, "charges_of_unlike_sites_e": {"Zr1": 0.95, "Zr2": 1.01}, "mean_basin_volumes_Å3": {"Zr": 18.1, "Ni": 22.1, "Sb": 30.7}}, "ground_state": {"method": "r²SCAN", "program": "our DFT code", "energy_above_hull_meV_per_atom": 0, "magnetic_order": "none"}, "run_times": {"this_property": ["Our DFT code, r²SCAN single point with Bader charges (9 atoms, 686 k-points): 55 s on 4 vCPUs (AMD EPYC)."]}}